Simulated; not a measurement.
{"formula": "In(NH3)F3", "space_group": "Aem2", "property": "electric field gradients and quadrupole couplings", "method": {"name": "r²SCAN+rVV10", "program": "dft", "known_error": "In our tests on 74 crystals, 83 quadrupole couplings of various elements lay typically 10% from the measured ones, and within 25% four times in five, though small ones can be far off."}, "notes": ["The gradients are for atoms at rest. Vzz is the tensor's principal value of largest size. A coupling is the size of eQVzz/h, for the isotope's tabulated quadrupole moment Q (Stone, IAEA, INDC(NDS)-0833, 2021). A site's number counts its element's sites in the structure's order.", "Spin–orbit coupling is left out, which can move the gradients at and beside In. In our tests it moved some heavy elements' by next to nothing, and Bi's in Bi₂Se₃ by over half.", "Our tests had no ²H, and no ¹⁴N in a molecule. Where water or a CH₃, NH₃ or NH₄ group turns, a measured coupling is an average, and can be far smaller.", "The remaining notes are on the crystal's structure and ground state.", "The gap in r²SCAN+rVV10 is typically 20 to 30% too narrow, by our tests."], "structure": {"cell": {"a": 5.917, "b": 5.908, "c": 9.71}, "sites": [["In", "4c", 0.2504, 0.25, 0], ["N", "4c", 0.2161, 0.25, 0.222], ["H", "4c", 0.0478, 0.25, 0.2477], ["H", "8d", 0.2878, 0.109, 0.2641], ["F", "4a", 0, 0, 0.4836], ["F", "4b", 0.5, 0, -0.0026], ["F", "4c", 0.2626, 0.25, 0.7899]], "relaxed_in": "r²SCAN+rVV10", "starting_structure": "a guess, made by putting other elements into another crystal's structure, and relaxing or resizing it with learned potentials"}, "values": {"sites": {"In": {"Vzz_1e21_V_per_m2": -13.2, "asymmetry": 0.02, "Vzz_axis": "along its bonds to F and N", "isotope": "115In", "quadrupole_coupling_size_MHz": 246, "highest_NQR_line_MHz": 41.0}, "N": {"Vzz_1e21_V_per_m2": -3.83, "asymmetry": 0.14, "isotope": "14N", "quadrupole_coupling_size_MHz": 1.89, "highest_NQR_line_MHz": 1.49}, "H1": {"Vzz_1e21_V_per_m2": 3.0, "asymmetry": 0.07, "isotope": "2H", "quadrupole_coupling_size_MHz": 0.207, "highest_NQR_line_MHz": 0.159}, "H2": {"Vzz_1e21_V_per_m2": 3.37, "asymmetry": 0.05, "isotope": "2H", "quadrupole_coupling_size_MHz": 0.233, "highest_NQR_line_MHz": 0.177}, "F1": {"Vzz_1e21_V_per_m2": 11.6, "asymmetry": 0.02}, "F2": {"Vzz_1e21_V_per_m2": 12.0, "asymmetry": 0.03}, "F3": {"Vzz_1e21_V_per_m2": 7.47, "asymmetry": 0.01}}}, "ground_state": {"method": "r²SCAN+rVV10", "program": "dft", "energy_above_hull_meV_per_atom": 0, "magnetic_order": "none"}, "notes_on_the_results": {"notes": ["Among the atoms of In, Vzz lies along 2 different directions.", "By Löwdin's projections, In's p orbital along the axis of Vzz holds 0.37 electrons, and the two across it 0.30 each on average. These counts move charge from anions to cations, so they compare only between sites with like neighbours, and to about 0.03 electron. In our tests an imbalance of under 0.2 electron followed the gradient poorly."]}, "run_times": {"this_property": ["r²SCAN+rVV10 single point with electric field gradients (16 atoms, 240 k-points): 51 s on 4 vCPUs (Intel Xeon).", "r²SCAN+rVV10 single point (16 atoms, 240 k-points): 36 s on 4 vCPUs (Intel Xeon).", "Together these used 5.8 vCPU-minutes."]}}